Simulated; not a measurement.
{"subject": "A step of wet etching: the Si–H bond of Si(SiH₃)₂F–H, attacked in water by H₂O₂ with HCl, as an oxidant, with 3 further water molecules", "context": "The cluster is a free molecule that stands for one site of silicon, with no lattice to hold it. The etchant is met in the SC-2 clean. Clusters and etchants are crossed systematically, so this needn't be a workable etch, and one step's rate isn't a film's etch rate.", "cluster_smiles": "F[Si:1]([SiH3])([SiH3])[H:2]", "etchant_smiles": "[OH:3][OH:4].Cl", "numbered_atoms": "1 is the centre, 2 leaves it, and 3 or an atom like it attacks, and parts from 4. Protons on N, O, S and halogens are free to move, so the names are of the starting forms.", "total_charge": 0, "method": {"search": "A learned potential (OrbMol-v2), with a correction for the solvent that we fitted to DFT, searched at random for the complexes, intermediates and saddles, with protons passing directly or by way of the other molecules. It kept only paths on which the named etchant breaks the named bond, though a water may bind the centre too, and which leave the cluster's other bonds whole. So an attack by another of the molecules, on another bond or on a capping group may be faster. Most of that search ran on a quicker network that we taught to copy the potential, which then refined the lowest. All structures are closed shells, so no path by way of radicals, or of the solid's own electrons and holes, was searched.", "structures_and_vibrations": "B3LYP-D4 in PySCF, in a C-PCM continuum of water with SMD's radii (but at least 2 Å for metals), then converged the lowest candidates, followed each saddle downhill to both its ends by relaxations in short steps, and gave the vibrations, by differences of its forces. Its basis is def2-SVP on H to F, and def2-TZVP on heavier atoms without the main groups' f functions, with diffuse functions on N, chalcogens and halogens. Every structure, vibration and energy here is from DFT or beyond. ", "energies": "Final energies are single points by PySCF, in the def2-TZVPD basis with density fitting, in SMD's continuum of water at 25 °C, with SMD18's radii for Br and I and at least 2 Å for each metal. Elements past Kr have def2's scalar-relativistic core potentials, and there is no other relativity, no spin–orbit coupling and no counterpoise correction. The second continuum is C-PCM, with 1.2 times the van der Waals radii (1.32 Å for H, and at least 2.4 Å for metals) and no surface tensions. The values in a vacuum are on the same structures. There most ions with two or more negative charges don't bind their last electrons, which only the basis holds in. CCSD(T) is a composite estimate of its basis limit in a vacuum, with ωB97M-V's solvation energy added: Hartree–Fock in quadruple zeta, MP2's correlation extrapolated from triple and quadruple zeta (both by PySCF), and Psi4's DLPNO-CCSD(T) less its local MP2 in triple zeta, with its normal cut-offs, but for a tight one on pairs and looser ones on triples. The bases are jun-cc-pV(n+d)Z for H, B to F and Al to Cl, cc-pwCVnZ for the d block, and aug-cc-pwCVnZ less its highest diffuse shell for the heavier p block, with core potentials from Cu on. The d block's outer cores and the heavier p block's d shells are correlated, and other cores are frozen. On 14 small reactions of ours, the local approximation was 0.014 eV (0.6% of their mean size) from canonical CCSD(T) on average, and at most 0.04 eV (3%), and bound every complex a little too weakly.", "charges_and_bond_orders": "Charges, Wiberg's bond orders (both in intrinsic atomic orbitals) and frontier levels are ωB97M-V's in SMD. Atoms are numbered by their lines in that point's own structure, and angles are in degrees.", "free_energies": "A free energy adds to each method's energy the zero-point and thermal terms of a rigid rotor and harmonic oscillator, with Grimme's free-rotor entropy for soft modes, at 1 mol/L. Each state is the lowest arrangement that was found for it, with no symmetry number or entropy of conformers, so values are for one bond. Changes of conformer and of hydrogen bonds, the moves of protons away from an intermediate's centre or within the reactants' and products' complexes, and a metal's uptake of water are all taken to be fast.", "barriers_and_rates": "The barrier is the largest rise in free energy along the path, from the separate reactants, their complex, or any intermediate that is reached before that rise's top. B3LYP-D4, with estimated thermal terms, judges which minima off the path are so reached. But where such a minimum seemed deep enough to raise the barrier, and its way in lay within about 30 kJ/mol of that top, ωB97M-V at 25 °C settles it for all methods. Every method's barrier is along the path that is lowest by ωB97M-V, which needn't be its own lowest. Rates are Eyring's, with no tunnelling or recrossing. The continuum is that of pure water at 25 °C at every temperature, which is a rough stand-in for a hot or concentrated bath, and its own entropy is counted in the energy. Bringing molecules together costs a gas's entropy here, so a barrier from the separate reactants probably grows too fast with temperature, by roughly 15 kJ/mol in 100 K, and these rates give no reliable activation energy."}, "known_errors": "These calculations missed their check against measurements, in every method. On 31 measured rates of molecules in water, ωB97M-V's barriers are 13 kJ/mol (17%) off on average, which is over a hundredfold in rate. It orders 49 of 53 clearly different pairs of molecules' rates rightly, but its differences are about as far off as the measured ones are large. Against 19 etch rates of Si, Ge and their compounds, each taken as one site's barrier, it's 27 kJ/mol (30%) off, and orders only 16 of 21 clear pairs rightly, so it doesn't predict selectivities. Its 22 activation energies are 30 kJ/mol (51%) too low on average. No molecule tested an oxidation, fluoride's attack on Si, or any bond of Si or Ge but Si–O, and nothing tested HfO₂, ZrO₂, a low-k film or any III–V compound but AlN. For Si–Si and Si–H bonds, ωB97M-V's barriers are 4 kJ/mol (5%) off on average against five etch rates of silicon, in baths with no oxidant. In our oxidations by peroxides, ωB97M-V is on average 14 kJ/mol (about 12% of the barrier) above CCSD(T) at 100 highest saddles whose O–O is over 1.7 Å, by up to 49, but on average level with it at 292 shorter ones. So a barrier with a long O–O is probably too high, and its choice between two mechanisms with unlike O–O lengths is unreliable. The products' complex is the lowest oxidised form that was found, which may lie further steps beyond the last saddle. In our own tests, three new searches in place of the one, with an earlier and less thorough way of following them up, moved 102 barriers by 4 kJ/mol (6%) on average, 13 of them by over 10, and by at most 26. Converging and vibrating the structures again in a triple-zeta basis on every atom moved 21 smaller cases' barriers by 1.2 kJ/mol (1.4%) on average, and by at most 4. The forces leave out the grid's response. Adding it, on a finer grid, moved 34 structures' free energies by 0.3 kJ/mol on average (0.4% of a typical barrier), and by at most 3.", "separate_reactants": {"about": "The zero of every level is the cluster alone at 1 mol/L, and the etchant together with its waters at 1 mol/L, each in the continuum. That leaves out the coming together of Cl⁻, H₃O⁺ and H₂O₂ from a dilute bath, whose free energy is +42 kJ/mol by ωB97M-V at 1 mol/L, from three waters round each.", "cluster": {"centre": "Si2", "centre's_charge": 0.74, "centre's_neighbours": [{"atoms": "Si2–H5", "group": "H, which leaves", "length_ang": 1.486, "bond_order": 0.92, "charge": -0.14}, {"atoms": "Si2–F1", "group": "F", "length_ang": 1.648, "bond_order": 0.59, "charge": -0.6, "hydrogen_bonds_accepted": 0, "angle_from_the_leaving_atom": 106}, {"atoms": "Si2–Si3", "group": "SiH₃", "length_ang": 2.352, "bond_order": 0.97, "charge": 0.37, "angle_from_the_leaving_atom": 111}, {"atoms": "Si2–Si4", "group": "SiH₃", "length_ang": 2.352, "bond_order": 0.97, "charge": 0.37, "angle_from_the_leaving_atom": 110}], "highest_filled_eV": -9.706, "lowest_empty_eV": 0.716}, "etchant_with_its_waters": {"molecules": "H₂O₂ + Cl⁻ + H₃O⁺ + 2 H₂O", "highest_filled_eV": -9.955}}, "mechanism": "oxidation in several steps", "lowest_path_found": [{"point": "the reactants' complex", "molecules": "Si₃H₇F + H₂O₂ + Cl⁻ + H₃O⁺ + 2 H₂O", "free_energy_at_25_C_kJ_per_mol": {"ωB97M-V": 10.2, "PBE0-D3(BJ)": 12.4, "r²SCAN-D4": 16.6, "LC-ωPBE-D3(BJ)": 8.2, "CCSD(T)": 15.0, "ωB97M-V in C-PCM": 17.4}, "energy_without_thermal_terms_by_ωB97M-V_kJ_per_mol": -39.0, "centre": "Si2", "centre's_charge": 0.69, "centre's_neighbours": [{"atoms": "Si2–H5", "group": "H, which leaves", "length_ang": 1.48, "bond_order": 0.92, "charge": -0.15}, {"atoms": "Si2–F1", "group": "F", "length_ang": 1.669, "bond_order": 0.55, "charge": -0.62, "hydrogen_bonds_accepted": 0, "angle_from_the_leaving_atom": 102}, {"atoms": "Si2–Si3", "group": "SiH₃", "length_ang": 2.351, "bond_order": 0.97, "charge": 0.38, "angle_from_the_leaving_atom": 114}, {"atoms": "Si2–Si4", "group": "SiH₃", "length_ang": 2.351, "bond_order": 0.97, "charge": 0.37, "angle_from_the_leaving_atom": 115}]}, {"point": "saddle 1", "what": "Between the two ends of its descents, Si2–O6 forms and H25 moves from O6 to O11.", "unstable_mode_per_cm": "370i", "that_mode_mostly_changes": ["O6–H25", "O11–H25"], "free_energy_at_25_C_kJ_per_mol": {"ωB97M-V": 60.2, "PBE0-D3(BJ)": 59.5, "r²SCAN-D4": 54.5, "LC-ωPBE-D3(BJ)": 57.0, "CCSD(T)": 71.7, "ωB97M-V in C-PCM": 68.8}, "energy_without_thermal_terms_by_ωB97M-V_kJ_per_mol": 13.5, "note": "By ωB97M-V, with the thermal terms, it lies under a neighbouring minimum, and so is no barrier from that side.", "centre": "Si2", "centre's_charge": 0.74, "centre's_neighbours": [{"atoms": "Si2–H5", "group": "H, which leaves", "length_ang": 1.487, "bond_order": 0.9, "charge": -0.16}, {"atoms": "Si2–F1", "group": "F", "length_ang": 1.734, "bond_order": 0.45, "charge": -0.66, "hydrogen_bonds_accepted": 0, "angle_from_the_leaving_atom": 95}, {"atoms": "Si2–Si3", "group": "SiH₃", "length_ang": 2.352, "bond_order": 0.96, "charge": 0.36, "angle_from_the_leaving_atom": 120}, {"atoms": "Si2–Si4", "group": "SiH₃", "length_ang": 2.355, "bond_order": 0.96, "charge": 0.34, "angle_from_the_leaving_atom": 119}, {"atoms": "Si2–O6", "group": "O(O)", "length_ang": 2.058, "bond_order": 0.32, "charge": -0.45, "hydrogen_bonds_accepted": 1, "angle_from_the_leaving_atom": 79}], "other_changing_bonds": [{"atoms": "O6–H25", "length_ang": 1.256, "bond_order": 0.38}, {"atoms": "O11–H25", "length_ang": 1.166, "bond_order": 0.46}]}, {"point": "intermediate 1", "what": "an adduct", "molecules": "Si₃H₈O₂F⁻ + Cl⁻ + 2 H₃O⁺ + H₂O", "free_energy_at_25_C_kJ_per_mol": {"ωB97M-V": 66.3, "PBE0-D3(BJ)": 65.8, "r²SCAN-D4": 60.8, "LC-ωPBE-D3(BJ)": 64.1, "CCSD(T)": 77.7, "ωB97M-V in C-PCM": 76.8}, "energy_without_thermal_terms_by_ωB97M-V_kJ_per_mol": 12.8, "centre": "Si2", "centre's_charge": 0.75, "centre's_neighbours": [{"atoms": "Si2–H5", "group": "H, which leaves", "length_ang": 1.49, "bond_order": 0.89, "charge": -0.17}, {"atoms": "Si2–F1", "group": "F", "length_ang": 1.757, "bond_order": 0.43, "charge": -0.67, "hydrogen_bonds_accepted": 0, "angle_from_the_leaving_atom": 93}, {"atoms": "Si2–Si3", "group": "SiH₃", "length_ang": 2.354, "bond_order": 0.95, "charge": 0.35, "angle_from_the_leaving_atom": 120}, {"atoms": "Si2–Si4", "group": "SiH₃", "length_ang": 2.356, "bond_order": 0.95, "charge": 0.33, "angle_from_the_leaving_atom": 120}, {"atoms": "Si2–O6", "group": "O(O)", "length_ang": 1.96, "bond_order": 0.38, "charge": -0.49, "hydrogen_bonds_accepted": 1, "angle_from_the_leaving_atom": 80}]}, {"point": "saddle 2", "what": "Between the two ends of its descents, H5–O6 forms, Si2–H5 breaks and O6–O7 breaks.", "unstable_mode_per_cm": "587i", "that_mode_mostly_changes": ["H5–O6", "O6–O7"], "free_energy_at_25_C_kJ_per_mol": {"ωB97M-V": 114.8, "PBE0-D3(BJ)": 104.1, "r²SCAN-D4": 75.6, "LC-ωPBE-D3(BJ)": 132.6, "CCSD(T)": 114.8, "ωB97M-V in C-PCM": 122.9}, "energy_without_thermal_terms_by_ωB97M-V_kJ_per_mol": 63.1, "centre": "Si2", "centre's_charge": 0.85, "centre's_neighbours": [{"atoms": "Si2–H5", "group": "H, which leaves", "length_ang": 1.553, "bond_order": 0.66, "charge": -0.09}, {"atoms": "Si2–F1", "group": "F", "length_ang": 1.713, "bond_order": 0.47, "charge": -0.64, "hydrogen_bonds_accepted": 0, "angle_from_the_leaving_atom": 92}, {"atoms": "Si2–Si3", "group": "SiH₃", "length_ang": 2.353, "bond_order": 0.94, "charge": 0.33, "angle_from_the_leaving_atom": 119}, {"atoms": "Si2–Si4", "group": "SiH₃", "length_ang": 2.353, "bond_order": 0.95, "charge": 0.34, "angle_from_the_leaving_atom": 120}, {"atoms": "Si2–O6", "group": "O(O)", "length_ang": 1.842, "bond_order": 0.48, "charge": -0.49, "hydrogen_bonds_accepted": 1, "angle_from_the_leaving_atom": 61}], "other_changing_bonds": [{"atoms": "H5–O6", "length_ang": 1.73, "bond_order": 0.19}, {"atoms": "O6–O7", "length_ang": 1.67, "bond_order": 0.69}]}, {"point": "the products' complex", "molecules": "Si₃H₇OF + Cl⁻ + H₃O⁺ + 3 H₂O", "free_energy_at_25_C_kJ_per_mol": {"ωB97M-V": -429.0, "PBE0-D3(BJ)": -426.3, "r²SCAN-D4": -428.8, "LC-ωPBE-D3(BJ)": -430.0, "CCSD(T)": -439.2, "ωB97M-V in C-PCM": -429.3}, "energy_without_thermal_terms_by_ωB97M-V_kJ_per_mol": -488.3, "centre": "Si2", "centre's_charge": 1.08, "centre's_neighbours": [{"atoms": "Si2–H5", "group": "H(O), which leaves", "length_ang": 2.275, "bond_order": 0, "charge": 0.37}, {"atoms": "Si2–F1", "group": "F", "length_ang": 1.652, "bond_order": 0.58, "charge": -0.58, "hydrogen_bonds_accepted": 1}, {"atoms": "Si2–Si3", "group": "SiH₃", "length_ang": 2.352, "bond_order": 0.95, "charge": 0.36}, {"atoms": "Si2–Si4", "group": "SiH₃", "length_ang": 2.359, "bond_order": 0.94, "charge": 0.34}, {"atoms": "Si2–O7", "group": "OH", "length_ang": 1.651, "bond_order": 0.79, "charge": -0.87, "hydrogen_bonds_accepted": 1}]}], "barrier": {"at_25_C_kJ_per_mol": {"ωB97M-V": 114.8, "PBE0-D3(BJ)": 104.1, "r²SCAN-D4": 75.6, "LC-ωPBE-D3(BJ)": 132.6, "CCSD(T)": 114.8, "ωB97M-V in C-PCM": 122.9}, "range_over_the_methods_kJ_per_mol": 57.0, "that_range_as_percent_of_ωB97M-V's_barrier": 50, "by_ωB97M-V_it_runs": "from the separate reactants to saddle 2", "its_parts_by_ωB97M-V_kJ_per_mol": {"energy_in_a_vacuum": 112.1, "the_continuum": -49.0, "zero_point_energy": 0.2, "thermal_enthalpy": 0.8, "minus_T_times_entropy": 50.7}, "the_same_rise_by_the_structures'_B3LYP-D4_kJ_per_mol": 98.2}, "rates": [{"celsius": 25, "barrier_by_ωB97M-V_kJ_per_mol": 114.8, "log10_of_the_rate_per_second_with_1_mol_per_L_of_etchant_with_its_parts_together": {"ωB97M-V": -7.3, "PBE0-D3(BJ)": -5.4, "r²SCAN-D4": -0.5, "LC-ωPBE-D3(BJ)": -10.4, "CCSD(T)": -7.3, "ωB97M-V in C-PCM": -8.7}}, {"celsius": 80, "barrier_by_ωB97M-V_kJ_per_mol": 124.8, "log10_of_the_rate_per_second_with_1_mol_per_L_of_etchant_with_its_parts_together": {"ωB97M-V": -5.6, "PBE0-D3(BJ)": -4.0, "r²SCAN-D4": 0.2, "LC-ωPBE-D3(BJ)": -8.2, "CCSD(T)": -5.6, "ωB97M-V in C-PCM": -6.8}}], "net_reaction": {"about": "That bond's reaction with the neutral reagent, between separate molecules in the continuum with no explicit water, each at 1 mol/L but for water, which is pure. The path's own products may differ from these, as by taking up water. Against eight measured equilibria, ωB97M-V's net reactions are 28 kJ/mol (109%) too favourable for the four in which HF replaces a borate's OH, and 6 (47%) off on average for the rest.", "smiles": "F[SiH]([SiH3])[SiH3] + OO >> O + O[Si](F)([SiH3])[SiH3]", "free_energy_at_25_C_kJ_per_mol": {"ωB97M-V": -432.6, "PBE0-D3(BJ)": -425.4, "r²SCAN-D4": -428.9, "LC-ωPBE-D3(BJ)": -432.9, "CCSD(T)": -443.4, "ωB97M-V in C-PCM": -430.2}, "energy_without_thermal_terms_by_ωB97M-V_kJ_per_mol": -450.7}, "starts_in_the_search": 7824, "series": ["Si–H, with F or SiH₃ on the centre, in which what changes is the number of SiH₃ groups on the centre", "MF–H with two M′H₃ groups, in which what changes is the elements M and M′", "Si(SiH₃)₂F–H with each etchant"], "structures_ang": {"the separate cluster": ["F -0.343 1.756 -1.430", "Si 0.253 0.349 -0.811", "Si -1.535 -1.158 -0.560", "Si 1.355 0.847 1.206", "H 1.220 -0.153 -1.822", "H -0.989 -2.445 -0.057", "H -2.519 -0.628 0.420", "H -2.216 -1.387 -1.861", "H 1.949 -0.410 1.734", "H 0.391 1.387 2.200", "H 2.435 1.843 0.982"], "the reactants' complex": ["F -0.877 1.227 2.789", "Si -0.271 0.140 1.677", "Si 1.941 -0.260 2.364", "Si -1.713 -1.712 1.815", "H -0.369 0.901 0.412", "O 3.167 -0.209 -1.604", "O 2.843 1.176 -1.420", "Cl 0.771 -1.790 -0.455", "O -3.223 0.509 -1.122", "O 0.430 1.850 -2.568", "O -1.023 -0.192 -2.257", "H 2.926 0.231 1.366", "H 2.200 0.467 3.640", "H 2.181 -1.704 2.609", "H -0.969 -2.936 2.206", "H -2.737 -1.451 2.868", "H -2.434 -1.964 0.542", "H 2.366 -0.687 -1.254", "H 3.023 1.335 -0.473", "H -3.069 1.102 -0.368", "H -0.456 0.674 -2.394", "H -3.688 -0.256 -0.745", "H 1.283 1.644 -2.114", "H 0.068 2.618 -2.098", "H -1.889 0.068 -1.773", "H -0.481 -0.781 -1.643"], "saddle 1": ["F -2.066 0.680 -2.852", "Si -1.286 0.783 -1.306", "Si -1.181 3.131 -1.380", "Si 0.572 -0.489 -1.995", "H -2.385 0.113 -0.561", "O -0.564 0.848 0.620", "O 0.776 1.370 0.688", "Cl 1.574 -1.719 3.783", "O 2.624 -0.178 1.563", "O -1.051 -3.183 0.235", "O -0.800 -1.174 1.925", "H -2.520 3.684 -1.732", "H -0.242 3.570 -2.452", "H -0.749 3.777 -0.111", "H 1.509 0.350 -2.796", "H 0.124 -1.598 -2.884", "H 1.353 -1.095 -0.885", "H -0.863 -1.947 1.282", "H 1.853 0.410 1.221", "H -1.631 -2.935 -0.504", "H 0.683 2.149 1.267", "H 2.279 -0.751 2.362", "H -0.217 -3.448 -0.184", "H 2.871 -0.788 0.841", "H -0.622 -0.199 1.311", "H -0.041 -1.360 2.543"], "intermediate 1": ["F -3.443 0.809 0.143", "Si -1.784 0.632 -0.408", "Si -1.919 2.665 -1.588", "Si -0.997 0.625 1.813", "H -2.068 -0.658 -1.097", "O -0.011 0.249 -1.151", "O 0.976 1.216 -0.730", "Cl 3.772 -2.250 -0.605", "O 2.949 0.287 0.581", "O -0.366 -3.122 1.143", "O 0.779 -2.102 -0.933", "H -2.135 3.804 -0.651", "H -3.096 2.645 -2.504", "H -0.724 2.992 -2.415", "H -1.867 -0.240 2.660", "H -1.067 1.994 2.400", "H 0.400 0.142 1.990", "H 0.501 -1.079 -1.006", "H 1.275 1.612 -1.569", "H -1.315 -2.915 1.152", "H 2.135 0.627 0.037", "H 3.266 -0.614 0.185", "H -0.026 -2.776 1.984", "H 2.644 0.123 1.495", "H 1.776 -2.175 -0.832", "H 0.343 -2.491 -0.094"], "saddle 2": ["F 1.886 -2.881 1.712", "Si 0.828 -1.850 0.845", "Si 2.104 -1.707 -1.127", "Si -1.059 -3.255 0.873", "H 0.977 -0.732 1.913", "O -0.105 -0.275 0.643", "O -1.106 -0.055 -0.676", "Cl -3.294 1.515 0.500", "O -1.087 3.534 1.278", "O 0.342 1.711 -2.056", "O 0.861 2.162 0.503", "H 1.276 -1.280 -2.287", "H 3.196 -0.706 -0.967", "H 2.732 -3.013 -1.467", "H -1.844 -3.039 2.121", "H -0.670 -4.691 0.826", "H -1.965 -2.990 -0.276", "H 0.074 2.771 0.859", "H -0.592 0.586 -1.259", "H 1.021 1.334 -2.641", "H -1.874 0.486 -0.259", "H -1.090 3.672 2.240", "H -0.143 2.358 -2.595", "H -1.861 2.940 1.091", "H 0.578 1.212 0.702", "H 0.816 2.195 -0.496"], "the products' complex": ["F 0.384 0.374 2.026", "Si 0.876 -1.005 1.263", "Si -0.058 -2.806 2.453", "Si 3.226 -0.860 1.123", "H 0.577 -0.413 -0.914", "O -0.126 2.593 0.106", "O 0.163 -1.008 -0.227", "Cl 1.604 0.984 -2.012", "O -2.262 1.856 -1.133", "O -2.547 -0.608 -0.506", "O -1.126 1.611 -3.426", "H 0.368 -2.748 3.875", "H 0.410 -4.082 1.853", "H -1.541 -2.739 2.376", "H 3.654 0.550 0.942", "H 3.816 -1.384 2.384", "H 3.711 -1.685 -0.012", "H -0.023 2.083 0.928", "H -1.467 2.179 -0.570", "H 0.526 2.192 -0.516", "H -1.889 1.801 -2.089", "H -2.441 0.882 -0.847", "H -1.600 -0.859 -0.382", "H -2.971 -0.765 0.353", "H -0.208 1.426 -3.108", "H -1.058 2.430 -3.942"]}, "run_times": ["search by a learned potential (OrbMol-v2) plus a model of solvation (26 atoms): 570 s on 32 vCPUs (AMD EPYC).", "convergence of saddles, with the descents to their ends, by B3LYP-D4 in C-PCM water, in PySCF, 2 runs (26 atoms): 799 to 855 s each on 8 vCPUs (Intel Xeon).", "relaxation of the lowest candidates by B3LYP-D4 in C-PCM water, in PySCF, 5 runs (26 atoms): 116 to 546 s each on 8 vCPUs (AMD EPYC, Intel Xeon).", "vibrations by B3LYP-D4 in C-PCM water, in PySCF, 5 runs (26 atoms): 758 to 1,384 s each on 16 vCPUs (AMD EPYC).", "def2-TZVPD single points in PySCF, in four functionals in SMD water, and in ωB97M-V also in C-PCM and a vacuum, 12 runs (3 to 26 atoms): 18 to 1,163 s each on 4 vCPUs (AMD EPYC, Intel Xeon).", "search by a learned potential (OrbMol-v2) plus a model of solvation, 3 runs (11 to 15 atoms): 21 to 351 s each on 16 vCPUs (AMD EPYC, Intel Xeon).", "relaxation of the lowest candidates by B3LYP-D4 in C-PCM water, in PySCF, 5 runs (3 to 15 atoms): 17 to 183 s each on 4 vCPUs (AMD EPYC).", "vibrations by B3LYP-D4 in C-PCM water, in PySCF, 5 runs (3 to 15 atoms): 7 to 344 s each on 4 vCPUs (AMD EPYC).", "search by a learned potential (OrbMol-v2) plus a model of solvation, 2 runs (3 to 4 atoms): 10 to 60 s each on 4 vCPUs (AMD EPYC)."]}